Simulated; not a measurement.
{"formula": "WTe2", "space_group": "Pmn2_1", "property": "phonon-limited electrical resistivity", "method": {"name": "An attempt at harmonic phonons and their coupling to the electrons by linear response in r²SCAN, without spin–orbit coupling, and then at the Boltzmann equation, whose result our own script scales to the converged plasma energy", "program": "dft"}, "notes": ["Spin–orbit coupling is left out, which may matter with W.", "The second relaxation and the linear response have no dispersion forces."], "caution": "Some of these results are doubtful; see the notes after them.", "values": {"resistivity_300K_microohm_cm": null}, "structure": {"cell": {"a": 3.5, "b": 6.278, "c": 14.383}, "sites": [["W", "2a", 0, 0.0565, 0], ["W", "2a", 0, 0.5882, 0.4853], ["Te", "2a", 0, 0.1921, 0.3914], ["Te", "2a", 0, 0.3144, 0.8481], ["Te", "2a", 0, 0.6603, 0.0938], ["Te", "2a", 0, 0.8453, 0.6371]], "relaxed_in": "r²SCAN+rVV10", "starting_structure": "a calculated one from the Materials Project"}, "ground_state": {"method": "r²SCAN+rVV10", "program": "dft", "energy_above_hull_meV_per_atom": 0, "magnetic_order": "none"}, "notes_on_the_results": {"notes": ["No value is given. It is a semimetal or a poor metal, with a plasma energy of 0.8 eV in r²SCAN, whose few carriers depend too much on the functional and the mesh.", "The run's numbers follow all the same. They may be far off.", "The DFT code relaxed the crystal again in r²SCAN, where its volume is 5.8% larger, its cell's proportions change by 5%, its atoms move by up to 0.14 Å and its space group becomes Pnma. Linear response gave its harmonic phonons and their coupling to the electrons, on a mesh that stands for a supercell 12 Å wide. The electrons' smearing of 0.4 eV, with which the phonons were calculated, can hide a weak charge-density wave.", "By the Boltzmann equation, phonons give a perfect crystal 385 μΩ cm at 300 K, as the inverse of its mean conductivity. It is 310 along a, 245 along b and 2040 along c.", "Carriers, in r²SCAN: a plasma energy of 0.78 eV, 0.12 states per eV per atom at the Fermi level, and a root mean square speed of 0.23 × 10⁶ m/s. The plasma energy is a root mean square over directions. It is 0.869 along a, 0.973 along b and 0.351 along c. The density of states is averaged over much less than 0.1 eV, and a mean over that range differs from it.", "Scattering: λ = 0.33, and λ_tr = 0.27 with each collision counted by how much it turns the current. Half of λ_tr comes from phonons under 6.8 meV. The lifetime, by Drude's formula, is 20.9 fs.", "In μΩ cm, the resistivity is 1207 λ_tr over the square of the plasma energy in eV, times 0.99 for how fully 300 K excites the phonons, and times 0.72 for the rest: the current favours the states that scatter least, and the bands change within kT of the Fermi level. With only the temperature and the phonons' excitation changed, as in Ziman's formula, it rises by 0.342% per K at 300 K, and falls to 84 μΩ cm at 77 K, where that formula errs high. Half of the resistivity at 77 K comes from phonons under 6.2 meV.", "The mean free path, weighted by the current, is 10.6 nm. A square wire 8 nm wide along b, the best of three directions at right angles, would have 368 μΩ cm, if its walls scatter every electron diffusely. That isn't converged, so it isn't among the values.", "By Drude's formula, the resistivity is scaled from the plasma energy on the Fermi surface's mesh to the converged one. The mean free path isn't scaled, and its change with the mesh isn't given. With an eighth of the points on the mesh for the Fermi surface, the resistivity comes out 27% lower, and changes by up to 30% along single directions, and the wire's differs by 71%. The density of states on the mesh for the Fermi surface is 7% above the converged one, so λ is probably about as much too high. The phonons' own mesh wasn't refined. The phonons were calculated directly at only some of the wavevectors that would double the primitive cell, so an instability there could be missed. They are only interpolated at q = (0, 0, 0.5), q = (0, 0.5, 0), q = (0, 0.5, 0.5), q = (0.5, 0, 0), q = (0.5, 0, 0.5) and q = (0.5, 0.5, 0.5) in the reciprocal axes of the cell that it relaxes to, in another space group. The usual correction of the interpolated phonons, from the Fermi surface's mesh, couldn't be had, so they are interpolated plainly, which can put λ a fifth or more off.", "The remaining notes are on the crystal's structure and ground state.", "The ground state's bands, in r²SCAN+rVV10, touch or overlap only slightly, and that functional can close a real gap."], "on_the_method": {"known_error": "In our tests it gave 0.35 to 1.6 times the measured resistivities of 37 compounds, and typically 0.85 times. Those runs had passed the checks that this one failed."}}, "run_times": {"this_property": ["r²SCAN single point (12 atoms, 30 k-points): 9 s on 4 vCPUs (AMD EPYC).", "r²SCAN relaxation, 2 runs (12 atoms): 22 s (140 k-points, 8 steps) and 35 s (294 k-points, 6 steps) on 16 vCPUs (AMD EPYC).", "r²SCAN DFPT electron–phonon coupling with its ground state, Boltzmann resistivity and Eliashberg equations (12 atoms, 162 k-points, 6-point q-mesh, 3,072-point fine k- and q-mesh): 2.9 h on 60 vCPUs (Intel Xeon).", "Together these used 174 vCPU-hours."]}}